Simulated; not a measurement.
{"formula": "RbAgHfSeS2", "space_group": "P2_1/m", "property": "refractive index and optical absorption", "method": {"name": "r²SCAN+rVV10 by independent particles, moved to HSE06's gap, without excitons, local fields, phonons or spin–orbit coupling", "program": "dft", "known_error": "In our tests on 54 crystals with direct gaps over 1.2 eV, it missed the refractive index measured below the gap by 3% on average, while Abbe numbers were about a quarter too high, and absorption near the edge was often only half the measured."}, "notes": ["The onsets share the error of HSE06's gap. In our tests on nine compounds of Cu with an early transition metal, HSE06 was usually too wide, by 0.3 eV on average, and in two such oxides of Ag it was within 0.25.", "The remaining notes are on the crystal's structure and ground state.", "r²SCAN+rVV10 puts Cu's and Ag's filled d levels too high, so such a compound's gap is typically 0.6 to 1.1 eV too narrow, and can close."], "caution": "Some of these results are doubtful; see the notes after them.", "structure": {"cell": {"a": 8.329, "b": 3.878, "c": 9.743, "beta": 110.93}, "sites": [["Rb", "2e", 0.2356, 0.25, 0.2095], ["Ag", "2e", 0.4302, 0.25, 0.8934], ["Hf", "2e", 0.8161, 0.25, 0.3462], ["Se", "2e", 0.3938, 0.25, 0.6192], ["S", "2e", 0.7618, 0.25, 0.0768], ["S", "2e", 0.9691, 0.25, 0.6309]], "relaxed_in": "r²SCAN+rVV10", "starting_structure": "a calculated one from the Open Quantum Materials Database"}, "values": {"refractive_index_at_long_wavelengths": 2.5, "electronic_permittivity": 6.25, "refractive_index_at_589_nm": 2.74, "refractive_index_at_589_nm_by_polarisation": {"at 21° from a": 2.54, "at 42° from c": 2.77, "along b": 2.91}, "birefringence_at_long_wavelengths": 0.213, "birefringence_at_589_nm": 0.376, "abbe_number": null, "onset_of_direct_absorption_at_1_per_μm_eV": 2.32, "onset_above_band_gap_eV": 0.52, "onset_of_direct_absorption_at_10_per_μm_eV": 2.88, "direct_absorption_at_589_nm_per_μm": 0.21, "efficiency_of_an_ideal_solar_cell_0.5_μm_thick_by_direct_absorption_percent": 13.1}, "ground_state": {"method": "r²SCAN+rVV10", "program": "dft", "energy_above_hull_meV_per_atom": 0, "magnetic_order": "none"}, "notes_on_the_results": {"notes": ["Every transition is moved up by 0.57 eV, which makes the least direct gap 1.89 eV, as in HSE06. The band gap in HSE06 is 1.80 eV, and without phonons nothing is absorbed between the two.", "The transition across r²SCAN+rVV10's least direct gap, at Γ, is forbidden or nearly so: its Kane energy 2|p|²/m is under 0.01 eV. The first transition at that point whose mean Kane energy is 1 eV or more lies 0.98 eV higher.", "Direct absorption that is under 1 per μm, but can still matter in a thick piece, begins at the least direct gap of 1.89 eV.", "Some polarisation reaches 1 per μm at 2.22 eV, and at 2.58 eV all of them do, a spread of 0.36 eV. The first polarisation lies along b and the last along a, 90° apart.", "Up to 9 eV, the mean ε₂, smoothed by 0.1 eV, has peaks of 8.8 at 4.1 eV and 7.4 at 6.1 eV.", "Light of 589 nm lies above the direct gap, so the index there is the real part of a complex one, which we haven't tested and which can change fast with the wavelength. The mean index rises by 0.2507 from 656 to 486 nm, for an Abbe number of 7.0, which doesn't count, since the crystal absorbs at or near those wavelengths.", "Sunlight (AM1.5G) offers 19.8 mA/cm² above the band gap of 1.80 eV, of which a film 500 nm thick on a mirror, with no reflection at its front, absorbs 9.6 by direct transitions. With only the radiative loss of a perfect absorber with that gap, a film's efficiency would be 13.1%."]}, "run_times": {"this_property": ["HSE06 single point with band energies (12 atoms, 70 k-points, bands at 2 k-points): 42 s on 16 vCPUs (AMD EPYC).", "r²SCAN+rVV10 single point with independent-particle optics (12 atoms, 60 k-points, 30-point k-mesh for the optics, 147 bands, k·p interpolation between the k-points): 2.2 min on 4 vCPUs (Intel Xeon).", "r²SCAN+rVV10 single point with independent-particle optics (12 atoms, 60 k-points, 1 k-point for the optics, 29 empty bands): 58 s on 4 vCPUs (Intel Xeon).", "Together these used 24 vCPU-minutes."]}}